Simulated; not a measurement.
{"formula": "Mn2Zn", "space_group": "Cmcm", "property": "plasma frequency and Fermi velocity", "method": {"name": "r²SCAN", "program": "The DFT code and BoltzTraP2 26.3.1", "known_error": "In our tests on 28 metals, its plasma frequencies missed the measured ones by 13% in the median and were mostly too high, most of all in the magnets Fe and FeSn, at 1.7 and 2.6 times the measured."}, "notes": ["BoltzTraP2 interpolated the bands from 1364 irreducible k-points. The sums over the Fermi surface are at 300 K, without spin–orbit coupling. The plasma frequency is Drude's, unscreened. All electrons are taken to have one mean free path λ, which isn't calculated. Correlations that make electrons heavier are left out.", "These are the figures of the magnetic order that is given, and can change much with that order.", "The remaining notes are on the crystal's structure and ground state.", "r²SCAN can give a metal moments that are too large, or that the real one lacks, and can choose the wrong order.", "r²SCAN's large moments on Mn made several metals' volumes over 5% too large in our tests."], "caution": "The crystal's structure or ground state is in some doubt; see the notes after the results.", "structure": {"cell": {"a": 3.071, "b": 12.904, "c": 4.326}, "sites": [["Mn", "4c", 0, 0.0785, 0.25], ["Mn", "4c", 0, 0.7444, 0.25], ["Zn", "4c", 0, 0.4104, 0.25]], "relaxed_in": "r²SCAN", "starting_structure": "a calculated one from the Alexandria database"}, "values": {"plasma_frequency_eV": 3.5, "rms_fermi_velocity_1e5_m_per_s": 3.37, "resistivity_times_mean_free_path_1e-16_ohm_m2": 15.7, "lowest_plasma_frequency_eV": 2.53, "highest_plasma_frequency_eV": 3.98, "resistivity_times_mean_free_path_along_best_axis_1e-16_ohm_m2": 12.8, "resistivity_times_mean_free_path_along_worst_axis_1e-16_ohm_m2": 24.8}, "ground_state": {"method": "r²SCAN", "program": "dft", "energy_above_hull_meV_per_atom": 18, "magnetic_order": "antiferromagnetic"}, "notes_on_the_results": {"notes": ["The plasma frequency is 3.98 eV along a, 3.80 along c and 2.53 along b, with a root mean square of 3.50. On their own k-mesh, these sums have 0.59 states per eV and atom at the Fermi level.", "The resistivity times λ is 12.8 × 10⁻¹⁶ Ω m² along c, 13.8 along a and 24.8 along b, with a harmonic mean of 15.7.", "The remaining notes are on the crystal's structure and ground state.", "The crystal's relaxation moved far from the starting structure.", "The crystal lies 18 meV per atom above another structure of this formula, one from our own calculations in space group I4/mmm."]}, "run_times": {"this_property": ["r²SCAN single point with band energies, 9 runs (12 atoms, 528 k-points, spin-polarised): from 13 s (bands at 225 k-points) to 52 s (bands at 320 k-points) on 16 vCPUs, summing to 3.4 min.", "BoltzTraP2, band interpolation and Boltzmann transport, 4 runs (12 atoms, 16 bands): from 9 s (90 irreducible k-points) to 16 s (1,364 irreducible k-points) on 4 vCPUs (AMD EPYC), summing to 49 s.", "Together these used 57 vCPU-minutes."]}}